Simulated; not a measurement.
{"formula": "PbTiO3", "space_group": "P4mm", "property": "a dopant's or impurity's charge states, levels and formation energy", "of": {"defect": "Ca on Ti's site"}, "series": ["Guests on Ti's site in PbTiO3 (P4mm)", "Ca on Ti's site in different crystals"], "results": {"r²SCAN": {"method": {"name": "r²SCAN supercell at one k-point, searched from several starting structures in PBEsol, corrected for its size, and set against HSE06's band edges, with the energies of the states that are stable or nearly so from a larger supercell of 115 atoms", "program": "VASP 6.6.1 for the supercells and the alignment of the band edges, and our DFT code for the host's permittivities, gap in HSE06 and competing phases, with our own scripts for the search, the relaxations and the size correction", "known_error": "As it's run here, against 16 measured levels of s and p elements on a site (12 in Si or Ge), this method was 0.09 eV off on average, or 7% of the gap (34% at worst), where guessing mid-gap is 31% off. That passed our mark. It gave no value for 2 more. The tests of the method as it's run here weren't blind: the calculation, and our rules for which values count, were refined after results on those cases had been seen, though nothing was fitted to them. Formation energies were checked only for 8 interstitial 3d metals in Si, and were 0.43 eV (16%) from measured ones on average, and mostly too low.", "formation_energies": "They are VASP's, all lowered by 0.01 eV, which is our DFT code's difference from it on single points at a charge of −2, each with its own elements. That is because VASP's PAW files here are lighter."}, "values": {"host_band_gap_in_HSE06_eV": 3.06, "stable_charges": [0, -2], "further_charges_may_be_stable": true, "transition_levels": [{"charges": "0/-2", "above_valence_band_eV": 0.3, "below_conduction_band_eV": 2.75}], "formation_energy_with_fermi_level_at_valence_band_top_eV": {"0": 2.82, "-2": 3.43}, "formation_energy_with_fermi_level_in_mid_gap_eV": 0.38, "growth_for_these_energies": {"favours_the_defect": "most", "chemical_potentials_from_elements_at_0_K_eV": {"Ca": -5.89, "Ti": -8.05}, "in_equilibrium_with": ["O₂ gas at 1000 K and 1 bar", "solid PbO from the Materials Project", "solid CaTiO₃ from the Materials Project"]}}, "bader_charges": {"method": "Bader's partition of r²SCAN's density in our DFT code, on VASP's structures and spins, in units of e. They are usually much smaller than formal charges.", "by_the_cell's_charge": {"0": {"guest": 1.57, "atom_that_it_replaces": 2.28, "nearest_neighbours": [{"element": "O", "count": 5, "in_the_perfect_crystal": -1.25}]}, "−2": {"guest": 1.54, "atom_that_it_replaces": 2.28, "nearest_neighbours": [{"element": "O", "count": 5, "mean_charge": -1.29, "in_the_perfect_crystal": -1.25}]}}}, "second_code": {"method": "Our DFT code repeated the stable states in r²SCAN as single points on VASP's structures and spins, with its own PAW files and its own energies of the elements. It then searched each for a lower electronic state, with the spin free and the atoms held. The structures, the band edges, any change in a larger supercell and any hydrogen-like estimate are taken from the first calculation, so those aren't checked.", "levels_above_valence_band": {"(0/−2)": {"VASP_eV": 0.3, "dft_eV": 0.31, "difference_as_percent_of_the_gap": 0.1}}, "formation_energy_from_the_elements_in_mid_gap": {"VASP_eV": 2.54, "dft_eV": 2.54, "difference_as_percent": -0.3}, "search_by_charge": {"0": "It found no state more than 0.05 eV lower.", "−2": "It found no state more than 0.05 eV lower."}}}, "HSE06": {"method": {"name": "HSE06 supercell at one k-point, with the atoms relaxed from where r²SCAN left them after a search in PBEsol, and corrected for its size, with r²SCAN's changes of energy in a larger supercell of 115 atoms", "program": "Our DFT code, after the semilocal runs in VASP 6.6.1, with our own scripts for the search, the relaxations and the size correction", "known_error": "As it's run here, against 18 measured levels of s and p elements on a site (13 in Si or Ge), this method was 0.08 eV off on average, or 9% of the gap (36% at worst), and mostly too high, where guessing mid-gap is 32% off. That passed our mark. The tests of the method as it's run here weren't blind: the calculation, and our rules for which values count, were refined after results on those cases had been seen, though nothing was fitted to them."}, "values": {"host_band_gap_eV": 3.12, "stable_charges": [0, -2], "further_charges_may_be_stable": true, "transition_levels": [{"charges": "0/-2", "above_valence_band_eV": 0.32, "below_conduction_band_eV": 2.8}]}}, "DD-RSH-CAM": {"method": {"name": "DD-RSH-CAM supercell at one k-point, with the atoms relaxed from where r²SCAN left them after a search in PBEsol, and corrected for its size, with r²SCAN's changes of energy in a larger supercell of 115 atoms", "program": "Our DFT code, after the semilocal runs in VASP 6.6.1, with our own scripts for the search, the relaxations and the size correction", "known_error": "As it's run here, against 16 measured levels of s and p elements on a site (13 in Si or Ge), this method was 0.10 eV off on average, or 10% of the gap (42% at worst), and mostly too high, where guessing mid-gap is 31% off. That passed our mark. It gave no value for 2 more. The tests of the method as it's run here weren't blind: the calculation, and our rules for which values count, were refined after results on those cases had been seen, though nothing was fitted to them."}, "values": {"host_band_gap_eV": 3.86, "stable_charges": [0, -2], "further_charges_may_be_stable": true, "transition_levels": [{"charges": "0/-2", "above_valence_band_eV": 0.59, "below_conduction_band_eV": 3.27}]}}}, "formation_energy_from_the_elements_in_mid_gap": {"about": "The guest comes from its element at 0 K, and any atom that it replaces returns to its own, so no compound limits their chemical potentials. The Fermi level is in the middle of HSE06's gap, and each method has its own lowest charge there. The elements have r²SCAN's structures and magnetic orders in each method, but for weak moments and moves worth under 0.05 eV, and any change that r²SCAN found in a larger supercell is added in each. Unless it's noted otherwise, the r²SCAN and rev-vdW-DF2 values are VASP's, shifted by our DFT code's difference from it on single points in r²SCAN. The HSE06 value comes from the same code and supercells as its levels, with no dispersion forces. The rev-vdW-DF2 value comes from single points in VASP on r²SCAN's structures and spins, at each charge within 0.5 eV of the lowest in r²SCAN. HSE06's and rev-vdW-DF2's formation energies haven't been checked against measurements. HSE06's value rests on elemental Ti, and a hybrid is poorly suited to a metal with partly filled d bands.", "r²SCAN": {"program": "VASP, shifted towards our DFT code", "charge": -2, "energy_eV": 2.54}, "HSE06": {"program": "our DFT code", "charge": -2, "energy_eV": 2.78, "by_charge_with_fermi_level_at_valence_band_top_eV": {"0": 5.26, "−2": 5.89}}, "rev-vdW-DF2": {"program": "VASP, shifted towards our DFT code", "charge": -2, "energy_eV": 2.18}, "agreement": {"on_the_sign": "they agree", "spread_eV": 0.6, "spread_as_percent_of_the_mean_size": 24}}, "explaining_quantities": {"about": "These are for the first supercell, and the charges that came out stable, except those whose energy is only an estimate. Each functional relaxes from the last one's structure, and stops once it's predicted to gain under 8 meV more (16 in r²SCAN, after its first step), so distances may be a few hundredths of an Å off its own minimum, or still the last one's. One k-point can split bonds that should be equal, by as much as 6% for a soft centre in a narrow gap, and so a splitting of that size doesn't show a real distortion. A guest's move off its site may be false too. Orbitals are Kohn–Sham ones at the supercell's one k-point, which misses the band edges, and count from that functional's own valence-band top with no correction for the cell's charge, so they aren't transition levels. The nearest atoms needn't all be bonded.", "host_band_edges_on_r²SCAN's_structure_with_the_mean_potentials_aligned": {"r²SCAN": {"valence_band_top_eV": 0.0, "conduction_band_bottom_eV": 2.14}, "HSE06": {"valence_band_top_eV": -0.37, "conduction_band_bottom_eV": 2.69}}, "host_static_permittivity_in_r²SCAN_principal_values": [16.8, 52.2, 52.2], "r²SCAN": {"moments_and_shares": "within VASP's atomic spheres", "nearest_atoms_of_the_replaced_atom_Å": {"O": [1.76, 1.97, 1.97, 1.97, 1.97]}, "by_charge": {"0": {"nearest_atoms_Å": {"O": [2.22, 2.22, 2.24, 2.24, 2.25]}, "guest_off_its_site_Å": 0.08, "largest_move_of_a_host_atom_Å": 0.79, "the_cell's_moment_μB": 0, "highest_filled_orbital": {"eV": -0.59, "percent_on_the_guest": 0}, "lowest_empty_orbital": {"eV": 0.89, "percent_on_the_guest": 0}}, "-2": {"nearest_atoms_Å": {"O": [2.19, 2.22, 2.22]}, "guest_off_its_site_Å": 0.12, "largest_move_of_a_host_atom_Å": 0.55, "the_cell's_moment_μB": 0, "highest_filled_orbital": {"eV": -0.49, "percent_on_the_guest": 0}, "lowest_empty_orbital": {"eV": 2.26, "percent_on_the_guest": 0}}}}, "HSE06": {"moments_and_shares": "Hirshfeld's and Voronoi's, in our DFT code", "nearest_atoms_of_the_replaced_atom_Å": {"O": [1.72, 1.98, 1.98, 1.98, 1.98]}, "by_charge": {"0": {"nearest_atoms_Å": {"O": [2.23, 2.23, 2.26]}, "guest_off_its_site_Å": 0.07, "the_cell's_moment_μB": 0, "highest_filled_orbital": {"eV": -0.63, "percent_on_the_guest": 0}, "lowest_empty_orbital": {"eV": 1.79, "percent_on_the_guest": 1}}, "-2": {"nearest_atoms_Å": {"O": [2.18, 2.22, 2.22, 2.22, 2.23]}, "guest_off_its_site_Å": 0.13, "largest_move_of_a_host_atom_Å": 0.59, "the_cell's_moment_μB": 0, "highest_filled_orbital": {"eV": -0.52, "percent_on_the_guest": 0}, "lowest_empty_orbital": {"eV": 3.25, "percent_on_the_guest": 0}}}}, "DD-RSH-CAM": {"moments_and_shares": "Hirshfeld's and Voronoi's, in our DFT code", "nearest_atoms_of_the_replaced_atom_Å": {"O": [1.71, 1.98, 1.98, 1.98, 1.98]}, "by_charge": {"0": {"nearest_atoms_Å": {"O": [2.22, 2.22, 2.23, 2.24, 2.28]}, "guest_off_its_site_Å": 0.08, "largest_move_of_a_host_atom_Å": 0.92, "the_cell's_moment_μB": 0, "highest_filled_orbital": {"eV": -0.62, "percent_on_the_guest": 0}, "lowest_empty_orbital": {"eV": 2.59, "percent_on_the_guest": 1}}, "-2": {"nearest_atoms_Å": {"O": [2.18, 2.23, 2.23, 2.23, 2.24]}, "guest_off_its_site_Å": 0.15, "largest_move_of_a_host_atom_Å": 0.62, "the_cell's_moment_μB": 0, "highest_filled_orbital": {"eV": -0.52, "percent_on_the_guest": 0}, "lowest_empty_orbital": {"eV": 3.99, "percent_on_the_guest": 0}}}}}, "structure": {"host": {"relaxed_in": "r²SCAN", "relaxed_by": "our DFT code", "cell": {"a": 3.842, "c": 4.483}, "sites": [["Pb", "1a", 0, 0, 0], ["Ti", "1b", 0.5, 0.5, 0.4515], ["O", "1b", 0.5, 0.5, 0.8398], ["O", "2c", 0.5, 0, 0.3487]], "starting_structure": "a measured one from the Crystallography Open Database"}, "defect_in_r²SCAN": {"supercell_vectors_Å": [[7.685, -3.842, 4.483], [3.842, 7.685, -4.483], [-3.842, 7.685, 4.483]], "the_16_nearest_atoms_from_the_guest_by_charge_Å": {"0": [["O", 0.0, -2.05, -0.85], ["O", 0.04, 2.11, -0.68], ["O", 2.09, 0.03, -0.78], ["O", 0.46, -0.42, 2.15], ["O", -2.15, 0.05, -0.67], ["O", 0.06, 0.13, -2.83], ["Pb", 1.86, 1.92, -2.14], ["Pb", -1.97, -1.9, -2.11], ["Pb", -1.93, 1.94, -2.12], ["Pb", 1.93, -1.84, -2.25], ["Pb", -1.83, -1.94, 2.41], ["Pb", -1.91, 1.96, 2.37], ["Pb", 1.89, 1.88, 2.5], ["Pb", 1.87, -1.95, 2.62], ["Ti", 0.05, -3.76, -0.19], ["Ti", 3.8, -0.03, -0.06]], "-2": [["O", 0.02, 0.0, 2.19], ["O", -2.1, 0.0, -0.71], ["O", 2.1, 0.0, -0.69], ["O", 0.0, -2.1, -0.71], ["O", 0.01, 2.11, -0.69], ["O", 0.02, 0.02, -2.86], ["Pb", 1.91, -1.91, -2.14], ["Pb", -1.9, 1.91, -2.14], ["Pb", 1.91, 1.92, -2.14], ["Pb", -1.92, -1.92, -2.17], ["Pb", -1.87, 1.87, 2.35], ["Pb", -1.86, -1.88, 2.35], ["Pb", 1.88, -1.88, 2.36], ["Pb", 1.88, 1.87, 2.38], ["Ti", -3.87, 0.0, -0.14], ["Ti", 0.02, 3.88, -0.11]]}}}, "notes": {"on all the methods": ["Charges from 0 to −2 were calculated, in a supercell of 60 atoms whose images lie 9.7 Å apart. There, at one mean-value k-point, away from Γ, VASP relaxed 27 defect structures with PBEsol, and then, with r²SCAN, the best at each charge that the defect held. A relaxation stops, often at its first step in the second functional, once it is predicted to gain under 4 meV more in the first or 8 meV in the second (16 after its first step), and that gain is counted. One that runs out of steps may have up to 50 meV left. The size correction (after Kumagai and Oba) uses a static permittivity of 17 to 52 by axis. Of the structures in PBEsol, 16 began from random distortions, at charges of 0 and −2. Where PBEsol left other forms near the best there, the lowest few were relaxed in r²SCAN too. That stage found no clearly lower state that is counted.", "No run was made at a positive charge, since the search stops where PBEsol shows no level of the defect's own for more holes, so such a state isn't ruled out.", "This Ca has no valence electron left to give once the defect's charge is −2, so at 0 the further holes are on the host's atoms.", "Only the nearest neighbours are listed, so longer bonds may be left out.", "Every value leaves out spin–orbit coupling, which in r²SCAN narrows the host's gap by 0.02 eV (1%).", "The host was relaxed with its symmetry kept. On a coarser k-mesh that both codes took, VASP's gap with the supercell's PAW files differs from our DFT code's in HSE06 by −0.065 eV (−2.1%), and in DD-RSH-CAM by −0.062 eV (−1.7%). The conduction-band bottom is set by our DFT code's gap, so depths below it from VASP's cells would change by as much against VASP's own.", "DD-RSH-CAM's share of exact exchange comes from the electronic permittivity in r²SCAN, and wasn't made self-consistent. Fitted to the screening in the random-phase approximation on r²SCAN's bands, its inverse range is 1.40 Å⁻¹.", "The search can still miss a lower structure. In 91 settled defects of a random sample, twelve further random starting structures at each charge that they held lowered the least energy at some Fermi level by over 0.1 eV in 11, in r²SCAN's first supercell. The median of those falls was 0.4 eV (17% of the gap), and the largest 1.9 eV. Counting unstable charges too, 27 of 424 states fell by over 0.1 eV. This record's values include no such further random structures.", "To scale any error here, 0.1 eV is 3.3% of this crystal's gap in HSE06. The tests and other runs of ours that the methods' notes cite mostly used earlier builds of the programs."], "on r²SCAN": ["Aligned by the mean electrostatic potential, HSE06's valence-band top lies 0.37 eV below r²SCAN's, and its conduction-band bottom 0.55 eV above r²SCAN's, whose gap is 2.14 eV with the supercell's settings. Unless it is said below, a deep level stays put while those edges move, so its depth changes by that edge's shift.", "With r²SCAN, VASP also relaxed the states that are stable or nearly so in a larger supercell, of 115 atoms whose images lie 12.2 Å apart, and corrected them likewise. That changed their energies by +0.04 eV at 0, −0.14 eV at −1, +0.04 eV at −1 with the hole trapped and +0.04 eV at −2. The results include those changes, while the structures and the relaxation that follows a capture are the first cell's. Any other charge takes the change of the nearest one that was repeated without a trapped carrier. Counting from the valence-band top, the first cell alone gave (0/−2) at 0.30 eV.", "The level (0/−2) takes more than one electron at once, but there the charge −1 lies 0.08 eV higher with its hole self-trapped (and its self-interaction taken out), so near that a negative U isn't shown.", "At a charge of −2, it has 5 O at 2.19 to 2.22 Å, where Ti had 5 O at 1.74 to 1.98 Å. At a charge of 0, it has 5 O at 2.22 to 2.25 Å, where Ti had 5 O at 1.74 to 1.98 Å, and one O atom has moved 0.8 Å away from the defect's site.", "The following capture's numbers are only for information, and aren't settled, since one of its two states is never stable. At a charge of −1 the defect can capture an electron from the conduction-band bottom, which frees 2.83 eV. The atoms then move, by 3.7 amu^½ Å in mass-weighted distance, and give 0.85 eV to phonons, so the emission peaks at 1.98 eV. Of that relaxation, 0.32 eV is the correction for the cell's size, mostly for the ions' polarisation beyond it. The motion and its forces are only those within the cell. By the forces that set off that motion, the phonons' mean energy is 48 meV, and so the Huang–Rhys factor is 18. That makes the band 0.48 eV wide at half its height in the cold, and 0.56 eV at 300 K. The two states' parabolas cross 1.2 eV up, which is the classical barrier to capture without light. Any error in HSE06's gap passes into these energies. This capture is at the level (−1/−2), 0.22 eV above the valence-band top and 2.83 eV below the conduction-band bottom. That isn't among the levels above, since the state at a charge of −1 misses being stable by 0.08 eV where it comes nearest. In that state the hole traps itself. 32% of its orbital is on one O, with 26% on one Pb and 7% on another O nearby. The first O's bond to Ti, of 2.10 Å, lengthens by 0.15 Å, and its bond to Ca, of 2.19 Å, lengthens by 0.03 Å. The angle between those two bonds closes from 179° to 164°.", "With the Fermi level at the valence-band top, the formation energy is 3.21 eV at a charge of −1. By these runs that charge is never stable.", "O₂ is taken as no richer than at 1000 K and 1 bar, and all else is at 0 K. With the Fermi level less than 1.34 eV below the conduction-band bottom its energy is below zero, so it would form until it had pushed the Fermi level back.", "The supercell's shape and volume were held, and the strain around this Ca reaches its images, so the formation energies may be too high or too low.", "In such a compound of Pb and Ti, HSE06's gap may be too wide as well as too narrow, and the levels' depths err with it. The edges' error also passes into the formation energies of charged states, and of those with a shallow or localised carrier.", "The chemical potentials rest on energies at 0 K in r²SCAN, by our DFT code, of the elements, the host and any competing phases, each relaxed within its symmetry and searched for lower magnetic states in small cells. Those phases were picked from lists of known and predicted crystals by earlier calculations and learned potentials' estimates, so one may have been missed. Unmeasured cells that seem to be only the host with a little of the guest weren't counted.", "Between the charges 0 and −2 this Ca's Bader charge changes by only 0.03 e, so the carriers that make that difference probably lie mostly on the host's atoms."], "on HSE06": ["Our DFT code then relaxed the perfect cell and four of the defect's structures in HSE06, on the same lattice. The perfect cell's atoms moved by up to 0.04 Å, which gained 0.22 eV, and the defect's structures were given the same moves beforehand. The valence-band top and the gap of 3.12 eV are HSE06's by our DFT code for the crystal's own cell, whose atoms were relaxed likewise, but on a k-mesh and with its symmetry kept. That widened the gap by 0.06 eV.", "At each structure's end our DFT code searched for a lower electronic state, with the net spin free. The atoms were held in that search, so it can miss a state that is lower only once they have moved. For the states that count it found none more than 0.03 eV lower.", "With r²SCAN, VASP also relaxed the states that are stable or nearly so in a larger supercell, of 115 atoms whose images lie 12.2 Å apart, and corrected them likewise. That changed their energies by +0.04 eV at 0, +0.04 eV at −1 and +0.04 eV at −2. HSE06 wasn't run in that cell, and its energies at those charges are given the same changes. Any other charge takes the change of the nearest one that was repeated without a trapped carrier. Where its own hole is spread and not trapped, that state takes the change of the one without it.", "As the Fermi level rises through the gap, the defect's charge goes from 0 to −2. (0/−2) lies 0.32 eV above the valence-band top and 2.80 eV below the conduction-band bottom. It takes more than one electron at once (negative U), and there the charge −1 lies 0.22 eV higher. No positive state was found to be stable in the gap.", "Counting from the valence-band top, the study from r²SCAN's energies, in HSE06's gap of 3.06 eV on r²SCAN's structure, has (0/−2) at 0.30 eV.", "At a charge of −2, it has 5 O at 2.18 to 2.23 Å, where Ti had 5 O at 1.70 to 1.98 Å.", "The defect's own relaxation in HSE06 gained 0.08 eV at 0, 0.04 eV at −1 and 0.02 eV at −2.", "The following capture's numbers are only for information, and aren't settled, since one of its two states isn't counted as stable. At a charge of 0 the defect can capture an electron from the conduction-band bottom, which frees 2.58 eV. Of that relaxation, 0.24 eV is the correction for the cell's size, mostly for the ions' polarisation beyond it. The motion and its forces are only those within the cell. By the forces that set off that motion, the phonons' mean energy is 53 meV, and so the Huang–Rhys factor is 26. That makes the band 0.63 eV wide at half its height in the cold, and 0.72 eV at 300 K. The two states' parabolas cross 0.28 eV up, which is the classical barrier to capture without light. Any error in HSE06's gap passes into these energies. This capture is at the level (0/−1), 0.54 eV above the valence-band top and 2.58 eV below the conduction-band bottom. That isn't among the levels above, since the state at a charge of −1 misses being stable by 0.22 eV where it comes nearest. In that state, with one unpaired electron and 64% of the atoms' spin on one O and one Pb, it has 5 O at 2.22 Å, where Ti had 5 O at 1.70 to 1.98 Å.", "In such a compound of Pb and Ti, HSE06's gap may be too wide as well as too narrow, and the levels' depths err with it."], "on DD-RSH-CAM": ["Our DFT code then relaxed the perfect cell and four of the defect's structures in DD-RSH-CAM, on the same lattice. The perfect cell's atoms moved by up to 0.05 Å, which gained 0.43 eV, and the defect's structures were given the same moves beforehand. The valence-band top and the gap of 3.86 eV are DD-RSH-CAM's by our DFT code for the crystal's own cell, whose atoms were relaxed likewise, but on a k-mesh and with its symmetry kept. That widened the gap by 0.10 eV. DD-RSH-CAM's share of exact exchange falls from 100% at short range to 17% at long range, which is the inverse of the crystal's electronic permittivity, and is half way between at 0.3 Å. Where a band edge is made of d levels whose shell isn't full, DD-RSH-CAM's gap can be far too wide: by 1 to 3 eV in the monoxides from MnO to NiO (Liu et al., 2020, J. Phys.: Condens. Matter 32, 015502). In our tests it is 0.7 eV too wide in TiO₂, whose shell is empty, and in LiCoO₂, whose cobalt has no moment, it is 6.5 eV where HSE06 gives 4.2.", "At each structure's end our DFT code searched for a lower electronic state, with the net spin free. The atoms were held in that search, so it can miss a state that is lower only once they have moved. For the states that count it found none more than 0.03 eV lower.", "With r²SCAN, VASP also relaxed the states that are stable or nearly so in a larger supercell, of 115 atoms whose images lie 12.2 Å apart, and corrected them likewise. That changed their energies by +0.04 eV at 0, +0.04 eV at −1 and +0.04 eV at −2. DD-RSH-CAM wasn't run in that cell, and its energies at those charges are given the same changes. Any other charge takes the change of the nearest one that was repeated without a trapped carrier. Where its own hole is spread and not trapped, that state takes the change of the one without it.", "As the Fermi level rises through the gap, the defect's charge goes from 0 to −2. (0/−2) lies 0.59 eV above the valence-band top and 3.27 eV below the conduction-band bottom. It takes more than one electron at once (negative U), and there the charge −1 lies 0.12 eV higher. No positive state was found to be stable in the gap.", "Counting from the valence-band top, the study from r²SCAN's energies, in HSE06's gap of 3.1 eV, has (0/−2) at 0.30 eV. That puts (0/−2) 2.75 eV below HSE06's conduction-band bottom.", "At a charge of −2, it has 5 O at 2.18 to 2.24 Å, where Ti had 5 O at 1.69 to 1.98 Å. At a charge of 0, it has 5 O at 2.22 to 2.28 Å, where Ti had 5 O at 1.69 to 1.98 Å, and one O atom has moved 0.9 Å away from the defect's site.", "The defect's own relaxation in DD-RSH-CAM gained 0.15 eV at 0, 0.07 eV at −1 and 0.05 eV at −2.", "The following capture's numbers are only for information, and aren't settled, since one of its two states isn't counted as stable. At a charge of 0 the defect can capture an electron from the conduction-band bottom, which frees 3.15 eV. The atoms then move, by 5.4 amu^½ Å in mass-weighted distance, and give 1.75 eV to phonons, so the emission peaks at 1.40 eV. Of that relaxation, 0.25 eV is the correction for the cell's size, mostly for the ions' polarisation beyond it. The motion and its forces are only those within the cell. By the forces that set off that motion, the phonons' mean energy is 54 meV, and so the Huang–Rhys factor is 32. That makes the band 0.72 eV wide at half its height in the cold, and 0.82 eV at 300 K. The two states' parabolas cross 0.28 eV up, which is the classical barrier to capture without light. Any error in DD-RSH-CAM's gap passes into these energies. This capture is at the level (0/−1), 0.71 eV above the valence-band top and 3.15 eV below the conduction-band bottom. That isn't among the levels above, since the state at a charge of −1 misses being stable by 0.12 eV where it comes nearest. In that state, with one unpaired electron and 64% of the atoms' spin on one O, it has 5 O at 2.22 Å, where Ti had 5 O at 1.69 to 1.98 Å."]}, "run_times": ["HSE06 single point, with a search for lower states, in our DFT code, 2 runs (60 atoms): 296 to 396 s each on 8 vCPUs (AMD EPYC).", "HSE06 relaxation, with a search for lower states, in our DFT code, 5 runs (60 atoms): 192 to 736 s each on 8 vCPUs (AMD EPYC, Intel Xeon).", "HSE06 band edges of the host in our DFT code (5 atoms): 8 s on 16 vCPUs (AMD EPYC).", "HSE06 relaxation of the host's own cell in our DFT code (5 atoms): 46 s on 8 vCPUs (Intel Xeon).", "HSE06 band edges of the host in our DFT code (5 atoms): 23 s on 8 vCPUs (Intel Xeon).", "DD-RSH-CAM single point, with a search for lower states, in our DFT code, 2 runs (60 atoms): 433 to 566 s each on 8 vCPUs (AMD EPYC).", "DD-RSH-CAM relaxation, with a search for lower states, in our DFT code, 5 runs (60 atoms): 430 to 3,114 s each on 8 vCPUs (AMD EPYC, Intel Xeon).", "DD-RSH-CAM band edges of the host in our DFT code (5 atoms): 13 s on 16 vCPUs (AMD EPYC).", "DD-RSH-CAM relaxation of the host's own cell in our DFT code (5 atoms): 74 s on 8 vCPUs (Intel Xeon).", "DD-RSH-CAM band edges of the host in our DFT code (5 atoms): 29 s on 8 vCPUs (AMD EPYC).", "HSE06 single point of a reference in our DFT code, 2 runs (1 to 2 atoms): 13 to 37 s each on 8 vCPUs (AMD EPYC).", "r²SCAN single point, with a search for lower states, in our DFT code, 3 runs (60 atoms): 46 to 83 s each on 8 vCPUs (AMD EPYC, Intel Xeon).", "r²SCAN single point of a reference in our DFT code, 2 runs (1 to 2 atoms): 3 to 6 s each on 8 vCPUs (AMD EPYC)."]}